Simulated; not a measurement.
{"formula": "Ta3N5", "space_group": "Cmcm", "property": "an insulator's gap by self-consistent GW, the same whatever the starting functional", "method": {"name": "QSGW, starting from the crystal as relaxed in r²SCAN", "program": "VASP 6.6.1; our DFT code", "as_run": ["QSGW, by VASP on top of our DFT code's G₀W₀, on the structure that r²SCAN relaxed in our DFT code, without spin–orbit coupling or phonons. Starting from HSE06, the levels and orbitals are iterated in both G and the screening."], "by_quantity": ["band gap, least direct gap: QSGW"], "in_general": "Quasiparticle self-consistent GW iterates the levels and orbitals until they reproduce themselves, so it doesn't depend on the starting functional. Its screening lacks the attraction between electrons and holes and is too weak, so its gaps were 0.55 eV wider than measured ones on average over 154 crystals (Großmann and colleagues, 2025). Spin–orbit coupling and phonons, which both narrow gaps, are left out. Our DFT code calculates the first step and VASP the further cycles. Our own scripts extrapolate the first step in plane waves and k-points, add the cycles' change, corrected for their coarse mesh, and interpolate onto denser bands."}, "notes": ["QSGW, by VASP on top of our DFT code's G₀W₀, on the structure that r²SCAN relaxed in our DFT code, without spin–orbit coupling or phonons. Starting from HSE06, the levels and orbitals are iterated in both G and the screening.", "Spin–orbit coupling on Ta can narrow the gap by tenths of an eV or more where its p or d states form a band edge, above all a degenerate one."], "structure": {"cell": {"a": 3.873, "b": 10.261, "c": 10.296}, "sites": [["Ta", "4c", 0, 0.1968, 0.25], ["Ta", "8f", 0, 0.1333, 0.56], ["N", "4c", 0, 0.763, 0.25], ["N", "8f", 0, 0.047, 0.1188], ["N", "8f", 0, 0.3079, 0.0741]], "relaxed_in": "r²SCAN", "starting_structure": "a measured one from the Crystallography Open Database"}, "values": {"band_gap_by_QSGW_in_eV": 2.68, "least_direct_gap_by_QSGW_in_eV": 2.91}, "notes_on_the_results": {"notes": ["Band gap by QSGW: 2.68 eV, indirect, from a point near k = (0.29, 0, 0) to the zone-boundary point k = (0, 1, 0). The least direct gap is 2.91 eV, at a point near k = (0, 0.5, 0). Here k is in the reciprocal axes of the conventional cell.", "Between the two edge states HSE06 gives a gap of 2.26 eV, one step of GW from it gives 2.40 and QSGW gives 2.68."], "on_the_method": {"caveats": ["The numerical error is about ±0.10 eV, its largest part from the first step's extrapolations."], "uncertainty_of_the_calculation": {"band gap": "0.1 eV"}}}, "run_times": {"this_calculation": ["Our DFT code, G₀W₀@HSE06 quasiparticle energies with their ground state (16 atoms, 12 k-points, 528 bands, 100 eV screening cutoff): 7.5 min on 4 vCPUs (AMD EPYC).", "Our DFT code, G₀W₀@HSE06 quasiparticle energies with their ground state (16 atoms, 24 k-points, 528 bands, 100 eV screening cutoff): 4.3 min on 16 vCPUs (AMD EPYC).", "Our DFT code, G₀W₀@r²SCAN quasiparticle energies with their ground state, 3 runs (16 atoms, 4 k-points): from 34 s (528 bands, 100 eV screening cutoff) to 5.3 min (1,090 bands, 165 eV screening cutoff) on 4 vCPUs (AMD EPYC), summing to 7.9 min.", "Our DFT code, G₀W₀@r²SCAN quasiparticle energies with their ground state (16 atoms, 4 k-points, 2,053 bands, 260 eV screening cutoff): 11 min on 16 vCPUs (Intel Xeon).", "Our DFT code, r²SCAN single point with band energies (16 atoms, 48 k-points, bands at 9 k-points): 10 s on 4 vCPUs (AMD EPYC)."]}}